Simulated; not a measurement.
{"formula": "Ba3LaMn2O8", "space_group": "Amm2", "property": "phonon spectrum", "method": {"name": "harmonic phonons by finite displacements in r²SCAN+U", "program": "Our DFT code for the forces and phonopy 4.13 for the interpolation, with our own scripts for the force constants and sums", "known_error": "In our tests of r²SCAN, 11 of 136 crystals with a measured structure had an imaginary mode, and in 7 crystals whose lowest mode was at 20i to 73i cm⁻¹, VASP's lay within 9 cm⁻¹ of it."}, "notes": ["The force constants are from frozen waves at 6 distinct wavevectors, on a superlattice that is at least 11 Å across. The softest waves were calculated again with more k-points.", "The electrons are smeared by 0.15 eV, which weakens any anomaly that comes from the Fermi surface.", "The zone's boundary is listed only where a wave doubles the cell.", "r²SCAN can invent an imaginary mode in a magnetic metal: in our test it gave a stable ferromagnet (hcp Co) a large one, in two programs.", "The k-points can move a metal's low modes far: in our tests a denser mesh raised one by half in one metal, and made a large imaginary one real in another.", "The dispersion's lines are in the reciprocal axes of the conventional cell, and run from Γ up to the wave that doubles the primitive cell. A point with * is interpolated, which is least sure for the lowest branches, and can make a real mode imaginary. A mode with * that lies below the lowest calculated one may be the interpolation's own error.", "A negative frequency is an imaginary one.", "Wavevectors q are in the reciprocal axes of the conventional cell.", "The remaining notes are on the crystal's structure and ground state.", "r²SCAN+U can choose the wrong magnetic order, or give one to a crystal that really has none."], "caution": "Some of these results are doubtful; see the notes after them.", "values": {"has_imaginary_modes": null, "highest_frequency_cm-1": 567, "optical_frequencies_at_gamma_cm-1": [-10, 60, 108, 110, 112, 118, 123, 140, 148, 154, 163, 187, 191, 209, 222, 228, 240, 251, 272, 273, 277, 292, 295, 328, 344, 346, 347, 381, 381, 387, 392, 398, 430, 456, 462, 489, 497, 498, 516], "frequencies_at_zone_boundary_cm-1": {"q = (0, 0, 1)": [19, 51, 56, 57, 97, 99, 109, 113, 119, 124, 135, 150, 150, 157, 187, 196, 197, 222, 241, 244, 267, 273, 275, 276, 299, 301, 327, 343, 344, 346, 381, 381, 387, 395, 395, 428, 445, 481, 497, 498, 500, 567], "q = (0, 1/2, 1/2)": [25, 78, 84, 88, 89, 102, 102, 118, 124, 132, 134, 143, 143, 161, 196, 203, 211, 219, 223, 238, 259, 261, 278, 286, 289, 311, 314, 339, 342, 348, 360, 362, 386, 387, 391, 417, 425, 432, 458, 486, 496, 521], "q = (1/2, 0, 0)": [65, 78, 79, 84, 88, 96, 99, 111, 119, 123, 126, 141, 155, 176, 195, 197, 206, 228, 232, 232, 238, 264, 267, 271, 292, 300, 316, 330, 335, 358, 361, 368, 372, 376, 388, 420, 424, 446, 455, 465, 497, 509], "q = (1/2, 0, 1)": [67, 76, 84, 102, 104, 105, 106, 106, 124, 128, 135, 138, 146, 150, 196, 205, 208, 211, 221, 222, 260, 268, 273, 274, 302, 304, 317, 334, 335, 360, 360, 368, 372, 373, 389, 407, 430, 437, 455, 491, 496, 524], "q = (1/2, 1/2, 1/2)": [88, 90, 92, 93, 100, 104, 106, 109, 116, 128, 144, 150, 161, 164, 191, 208, 216, 227, 234, 267, 269, 290, 300, 313, 318, 327, 334, 339, 344, 357, 371, 380, 400, 426, 435, 442, 467, 470, 496, 499, 507, 515]}, "dispersion_cm-1": {"(ζ, 0, 0)": {"ζ = 0": [-10, 0, 0, 0, 60, 108, 110, 112, 118, 123, 140, 148, 154, 163, 187, 191, 209, 222, 228, 240, 251, 272, 273, 277, 292, 295, 328, 344, 346, 347, 381, 381, 387, 392, 398, 430, 456, 462, 489, 497, 498, 516], "ζ = 1/4*": [35, 42, 65, 69, 79, 104, 104, 107, 118, 119, 132, 148, 153, 172, 184, 204, 207, 231, 232, 240, 246, 263, 271, 288, 288, 312, 324, 326, 343, 348, 368, 377, 388, 389, 395, 434, 441, 451, 464, 466, 494, 512], "ζ = 1/2": [65, 78, 79, 84, 88, 96, 99, 111, 119, 123, 126, 141, 155, 176, 195, 197, 206, 228, 232, 232, 238, 264, 267, 271, 292, 300, 316, 330, 335, 358, 361, 368, 372, 376, 388, 420, 424, 446, 455, 465, 497, 509]}, "(0, ζ, 0)": {"ζ = 0": [-10, 0, 0, 0, 60, 108, 110, 112, 118, 123, 140, 148, 154, 163, 187, 191, 209, 222, 228, 240, 251, 272, 273, 277, 292, 295, 328, 344, 346, 347, 381, 381, 387, 392, 398, 430, 456, 462, 489, 497, 498, 516], "ζ = 1/2*": [25, 79, 80, 84, 97, 102, 108, 113, 119, 128, 137, 142, 143, 165, 198, 203, 208, 218, 227, 241, 256, 257, 278, 279, 298, 311, 315, 338, 342, 348, 360, 362, 386, 387, 390, 414, 424, 436, 456, 487, 499, 520], "ζ = 1": [19, 51, 56, 57, 97, 99, 109, 113, 119, 124, 135, 150, 150, 157, 187, 196, 197, 222, 241, 244, 267, 273, 275, 276, 299, 301, 327, 343, 344, 346, 381, 381, 387, 395, 395, 428, 445, 481, 497, 498, 500, 567]}, "(0, 0, ζ)": {"ζ = 0": [-10, 0, 0, 0, 60, 108, 110, 112, 118, 123, 140, 148, 154, 163, 187, 191, 209, 222, 228, 240, 251, 272, 273, 277, 292, 295, 328, 344, 346, 347, 381, 381, 387, 392, 398, 430, 456, 462, 489, 497, 498, 516], "ζ = 1/6*": [-13, 12, 16, 24, 60, 108, 109, 114, 118, 122, 139, 149, 154, 163, 187, 194, 207, 222, 229, 241, 251, 272, 273, 277, 292, 295, 328, 344, 346, 347, 381, 381, 387, 393, 398, 429, 452, 467, 488, 497, 498, 521], "ζ = 1/2*": [6, 34, 39, 59, 69, 105, 106, 117, 118, 119, 137, 153, 153, 159, 191, 197, 204, 222, 244, 246, 246, 272, 273, 276, 296, 298, 328, 344, 344, 346, 381, 381, 387, 394, 397, 426, 446, 482, 487, 497, 498, 545], "ζ = 1": [19, 51, 56, 57, 97, 99, 109, 113, 119, 124, 135, 150, 150, 157, 187, 196, 197, 222, 241, 244, 267, 273, 275, 276, 299, 301, 327, 343, 344, 346, 381, 381, 387, 395, 395, 428, 445, 481, 497, 498, 500, 567]}}, "density_of_states": {"bin_width_cm-1": 40, "percent_of_modes": [1, 5, 14, 11, 5, 8, 9, 8, 9, 10, 6, 6, 6, 1, 0], "percent_imaginary": "<0.1"}, "mean_frequency_cm-1": null, "zero_point_energy_meV_per_atom": null, "vibrational_entropy_J_per_K_mol_atoms": null, "isochoric_heat_capacity_J_per_K_mol_atoms": null}, "structure": {"cell": {"a": 5.634, "b": 5.63, "c": 12.852}, "sites": [["Ba", "2a", 0, 0, 0], ["Ba", "2a", 0, 0, 0.2885], ["Ba", "2b", 0.5, 0, 0.4944], ["La", "2b", 0.5, 0, 0.7741], ["Mn", "2a", 0, 0, 0.6428], ["Mn", "2b", 0.5, 0, 0.1412], ["O", "2a", 0, 0, 0.4948], ["O", "2a", 0, 0, 0.7952], ["O", "2b", 0.5, 0, 0.2911], ["O", "2b", 0.5, 0, 0.9764], ["O", "8f", 0.2593, 0.2431, 0.6474]], "relaxed_in": "r²SCAN+U (U = 1.7 eV on Mn)", "starting_structure": "a guess, made by putting other elements into another crystal's structure, and relaxing or resizing it with learned potentials"}, "ground_state": {"method": "r²SCAN+U", "program": "our DFT code", "energy_above_hull_meV_per_atom": 9, "magnetic_order": "ferromagnetic", "kind_of_order_is_decided_in_this_method": false}, "notes_on_the_results": {"notes": ["It isn't settled whether any mode is imaginary. The lowest calculated mode is 10i cm⁻¹ at Γ. That mode's stiffness is within the calculation's noise of zero. It has 49% of its kinetic energy on La and 45% on O, and moves the atoms mostly along a. O moves furthest.", "The sums over the modes don't count as values, since they need every mode to be real, which is in doubt. With every imaginary mode taken as a real one of the same size, the sums over the zone give a mean frequency of 265 cm⁻¹, a zero-point energy of 49.4 meV per atom, and at 298 K an entropy of 25.0 and a heat capacity of 21.3 J/(K·mol of atoms). The lowest gap in the spectrum runs from 176 to 184 cm⁻¹.", "It's calculated as a metal, without LO–TO splitting, so if the real crystal has a gap, the top of each band of modes may be too low.", "The forces are those of its calculated ferromagnetic order at 0 K.", "The remaining notes are on the crystal's structure and ground state.", "The magnetic order is undecided, since the lowest states are too close to rank with confidence.", "The crystal comes out as a metal with its U, which suits insulators: a U favours moments, and an order of charges or orbitals that would open a gap can be missed."]}, "run_times": {"this_property": ["Our DFT code, r²SCAN+U single point, 153 runs (spin-polarised): from 32 s (14 atoms, 256 k-points) to 5.0 min (28 atoms, 360 k-points) on 16 vCPUs (AMD EPYC), summing to 4.0 h.", "phonopy, phonon spectrum and thermal properties from given force constants (14 atoms): 2 s on 4 vCPUs (AMD EPYC).", "phonopy, phonon density of states from given force constants (14 atoms): 1 s on 4 vCPUs (AMD EPYC).", "phonopy, phonon dispersion from given force constants (14 atoms): 2 s on 4 vCPUs (AMD EPYC).", "Together these used 65 vCPU-hours."]}}